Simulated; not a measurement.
{"formula": "LaGdNi4In2", "space_group": "Pmm2", "property": "orbital make-up of the electronic states", "method": {"name": "r²SCAN, with Löwdin's projections of the states", "program": "our DFT code", "known_error": "In our tests on 61 crystals, our DFT code and VASP agreed within 0.05 eV on a centre and 1 point on a share nine times in ten, but another choice of orbitals often changes a share by 10 to 60% of itself, and typically moves a centre by 0.1 eV, or by 0.3 for an early metal's d and 0.7 for a metal's p."}, "notes": ["Our DFT code projects the states on free atoms' orbitals, made orthogonal by Löwdin's method, and our own script averages over energy, so counts and shares are approximate.", "A shell's centre is the mean energy of the middle 80% of its filled states, over all its element's atoms, and its marks are the means around their 10% and 90% points. Its count includes its share of the bonds, so a formally empty shell has one too.", "r²SCAN puts Gd's filled 4f states about 3 eV too high, and its empty ones too low.", "Energies are from the Fermi level, and states are counted down to −12 eV, or −17 for La 5d, Gd 5d, In 5s and In 5p. A shell may have gaps between its marks, so its centre is a mean and needn't be a level. Weight in a distant band can pull a mark far out, and the centre too.", "Densities of states are of both spins, and are converged to about 5%, except beside narrow peaks and in dips. Those at the Fermi level are averaged over about 0.1 eV, so beside a steep edge they take in its tail.", "The rest of the states lies in shells that aren't named, such as most elements' outer s, or in no orbital, as between the atoms. Most metals' empty p shells aren't projected on, so their neighbours' counts and shares take in part of that weight.", "The d shells of La and Gd are wide enough to take in part of the neighbours' states, so their weight in the filled states and at the Fermi level can be too high.", "The f shell of La is empty in the free atom, so its count is mixed in from other states, and its weight in the filled states and at the Fermi level depends much on the projection.", "These states are calculated without spin–orbit coupling, which would split Gd 4f and In 5p.", "The remaining notes are on the crystal's structure and ground state.", "r²SCAN can choose the wrong magnetic order in a metal."], "caution": "The crystal's structure or ground state is in some doubt; see the notes after the results.", "structure": {"cell": {"a": 4.048, "b": 5.19, "c": 7.079}, "sites": [["La", "1a", 0, 0, 0], ["Gd", "1b", 0, 0.5, 0.4642], ["Ni", "1a", 0, 0, 0.6228], ["Ni", "1b", 0, 0.5, 0.8432], ["Ni", "2h", 0.5, 0.2581, 0.7267], ["In", "1c", 0.5, 0, 0.3928], ["In", "1d", 0.5, 0.5, 0.0827]], "relaxed_in": "r²SCAN", "starting_structure": "a calculated one from the Open Quantum Materials Database"}, "values": {"filled_shells": {"La 5d": {"electrons_per_atom": 2.4, "centre_eV": -2.55, "lower_mark_eV": -5.6, "upper_mark_eV": -0.5}, "La 4f": {"electrons_per_atom": 0.2, "centre_eV": -1.71, "lower_mark_eV": -3.5, "upper_mark_eV": -0.4}, "Gd 5d": {"electrons_per_atom": 2.2, "centre_eV": -2.55, "lower_mark_eV": -5.5, "upper_mark_eV": -0.5}, "Gd 4f": {"electrons_per_atom": 7.1, "centre_eV": -5.22, "lower_mark_eV": -5.3, "upper_mark_eV": -5.2}, "Ni 3d": {"electrons_per_atom": 8.9, "centre_eV": -1.82, "lower_mark_eV": -3.1, "upper_mark_eV": -0.8}, "In 5s": {"electrons_per_atom": 1.2, "centre_eV": -5.99, "lower_mark_eV": -7.6, "upper_mark_eV": -2.5}, "In 5p": {"electrons_per_atom": 2.2, "centre_eV": -2.59, "lower_mark_eV": -5.9, "upper_mark_eV": -0.6}}, "states_at_the_fermi_level_per_eV_per_atom": 0.48, "mean_states_per_eV_per_atom_in_ranges_from_the_fermi_level": {"−1.5 to 0 eV": 1.44, "−0.3 to 0 eV": 0.62, "0 to 0.3 eV": 0.52, "0 to 1.5 eV": 0.62}, "shares_at_the_fermi_level_percent": {"Ni 3d": 44, "In 5p": 17, "La 5d": 13, "Gd 5d": 10, "In 5s": 2, "La 4f": 2, "Gd 4f": 1, "the rest": 13}, "states_at_the_fermi_level_per_eV_per_atom_of_its_element": {"La 5d": 0.49, "La 4f": 0.059, "Gd 5d": 0.39, "Gd 4f": 0.028, "Ni 3d": 0.42, "In 5s": 0.037, "In 5p": 0.32}}, "ground_state": {"method": "r²SCAN", "program": "our DFT code", "energy_above_hull_meV_per_atom": 13, "magnetic_order": "ferromagnetic", "kind_of_order_is_decided_in_this_method": false}, "notes_on_the_results": {"notes": ["Within 1.5 eV of the Fermi level the density of states, per eV and atom and averaged over about 0.1 eV, is highest (2.58) at −1.00 eV. It stays above half of that from −2.83 to −0.78 eV, which reaches beyond those 1.5 eV. Within 1.5 eV of the Fermi level it is lowest (0.48) at +0.05 eV.", "The remaining notes are on the crystal's structure and ground state.", "The magnetic order is undecided, since the lowest states are too close to rank with confidence."]}, "run_times": {"this_property": ["Our DFT code, r²SCAN single point with density of states (8 atoms, 315 k-points, 2,080-point k-mesh for the density of states, spin-polarised): 68 s on 16 vCPUs (AMD EPYC)."]}}